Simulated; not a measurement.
{"formula": "CaCuAl", "space_group": "P-62m", "property": "Bader charges", "method": {"name": "r²SCAN, with Bader's analysis of the density", "program": "our DFT code", "known_error": "In our tests on over 100 crystals, our DFT code's and VASP's mean charges of an element differed by 0.01 e in the median, and by about 0.3 e at most, in perchlorates, where our DFT code's match a calculation with all the electrons."}, "notes": ["Sites are numbered by element in the order of the structure's list, and are given only where an element's atoms differ by 0.05 e or more.", "A Bader charge is not an oxidation state: in a salt it's usually smaller, and in an alloy it also counts how the atoms share the space.", "Our own script averages the atoms' charges, and gives any maximum of the density on a bond between two like atoms of a non-metal or metalloid to those atoms.", "Electrons between the atoms, as in an electride, count as an atom's unless the density has a maximum there."], "caution": "The crystal's structure or ground state is in some doubt; see the notes after the results.", "values": {"mean_charges_e": {"Ca": 1.31, "Cu": -1.47, "Al": 0.17}, "charges_of_unlike_sites_e": {"Cu1": -1.89, "Cu2": -1.27}, "mean_basin_volumes_Å3": {"Ca": 14.0, "Cu": 25.6, "Al": 19.7}}, "structure": {"cell": {"a": 7.018, "c": 4.168}, "sites": [["Ca", "3f", 0.4156, 0, 0], ["Cu", "1a", 0, 0, 0], ["Cu", "2d", "1/3", "2/3", 0.5], ["Al", "3g", 0.7705, 0, 0.5]], "relaxed_in": "r²SCAN", "starting_structure": "a calculated one from the Alexandria database"}, "ground_state": {"method": "r²SCAN", "program": "our DFT code", "energy_above_hull_meV_per_atom": 47, "magnetic_order": "none"}, "notes_on_the_results": {"notes": ["The remaining notes are on the crystal's structure and ground state.", "Another structure of this formula, one built by analogy with a form of CaAuAl, in space group Pnma, lies 42 meV per atom below the crystal."]}, "run_times": {"this_property": ["Our DFT code, r²SCAN single point with Bader charges (9 atoms, 588 k-points): 17 s on 4 vCPUs (AMD EPYC)."]}}